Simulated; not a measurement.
{"formula": "LaYAc2O6", "space_group": "P2_1/c", "property": "electric field gradients and quadrupole couplings", "method": {"name": "r²SCAN", "program": "dft", "known_error": "In our tests on 74 crystals, 83 quadrupole couplings of various elements lay typically 10% from the measured ones, and within 25% four times in five, though small ones can be far off."}, "notes": ["The gradients are for atoms at rest. Vzz is the tensor's principal value of largest size. A coupling is the size of eQVzz/h, for the isotope's tabulated quadrupole moment Q (Stone, IAEA, INDC(NDS)-0833, 2021). A site's number counts its element's sites in the structure's order.", "We haven't compared a gradient at Ac with measurement, so the known error doesn't cover it.", "The values leave out spin–orbit coupling.", "The remaining notes are on the crystal's structure and ground state.", "The gap in r²SCAN is typically 20 to 30% too narrow, by our tests."], "caution": "Some of these results are doubtful; see the notes after them.", "structure": {"cell": {"a": 6.102, "b": 6.311, "c": 10.732, "beta": 124.36}, "sites": [["La", "2a", 0, 0, 0], ["Y", "2d", 0.5, 0, 0.5], ["Ac", "4e", 0.2649, 0.0492, 0.7482], ["O", "4e", 0.13, 0.0625, 0.2596], ["O", "4e", 0.2691, 0.6892, 0.0668], ["O", "4e", 0.3864, 0.2039, 0.0739]], "relaxed_in": "r²SCAN", "starting_structure": "a calculated one from the Alexandria database"}, "values": {"sites": {"La": {"Vzz_1e21_V_per_m2": 8.07, "asymmetry": 0.37, "Vzz_axis": "at 66° to its shortest bond (to O)", "isotope": "139La", "quadrupole_coupling_size_MHz": 40.2, "highest_NQR_line_MHz": 8.5}, "Y": {"Vzz_1e21_V_per_m2": -3.7, "asymmetry": 0.94}, "Ac": {"Vzz_1e21_V_per_m2": -35.3, "asymmetry": 0.72}, "O1": {"Vzz_1e21_V_per_m2": -0.75, "asymmetry": 0.84, "isotope": "17O", "quadrupole_coupling_size_MHz": 0.462, "highest_NQR_line_MHz": 0.126}, "O2": {"Vzz_1e21_V_per_m2": 3.0, "asymmetry": 0.57, "isotope": "17O", "quadrupole_coupling_size_MHz": 1.86, "highest_NQR_line_MHz": 0.527}, "O3": {"Vzz_1e21_V_per_m2": 2.86, "asymmetry": 0.43, "isotope": "17O", "quadrupole_coupling_size_MHz": 1.77, "highest_NQR_line_MHz": 0.514}}}, "ground_state": {"method": "r²SCAN", "program": "dft", "energy_above_hull_meV_per_atom": 41, "magnetic_order": "none"}, "notes_on_the_results": {"notes": ["Where the asymmetry is near 1, Vzz's sign and axis say little."]}, "run_times": {"this_property": ["r²SCAN single point with electric field gradients (20 atoms, 120 k-points): 9 s on 16 vCPUs (AMD EPYC)."]}}